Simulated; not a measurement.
{"formula": "LiCuPaTe3", "space_group": "Cmcm", "property": "electric field gradients and quadrupole couplings", "method": {"name": "r²SCAN+rVV10", "program": "dft", "known_error": "In our tests on 74 crystals, none a known magnet or with a U, 83 quadrupole couplings lay typically 10% from the measured ones, but small ones can be far off, and in four salts with nearly degenerate d orbitals Fe's Mössbauer splittings were mostly 1.6 to 3 times too large."}, "notes": ["The gradients are for atoms at rest. Vzz is the tensor's principal value of largest size. A coupling is the size of eQVzz/h, for the isotope's tabulated quadrupole moment Q (Stone, IAEA, INDC(NDS)-0833, 2021). A site's number counts its element's sites in the structure's order.", "Spin–orbit coupling is left out, which can move the gradients at and beside Pa and Te. In our tests it moved some heavy elements' by next to nothing, and Bi's in Bi₂Se₃ by over half.", "The gradients are those of the magnetic state, whose order, uneven filling of the orbitals or slight distortion can give a site a gradient or an asymmetry that the structure's symmetry forbids. Where it makes a site's atoms differ, the largest is given. An NQR line leaves out the hyperfine field of that order, which would split it.", "The remaining notes are on the crystal's structure and ground state.", "Few compounds of Pa have been made, so a missing competing phase is likelier than usual.", "A partly filled 5f shell has several states in r²SCAN, and a calculation can end in one that is up to 0.1 eV per atom above the lowest, with another gap and another ranking of the magnetic orders.", "The ground state's band edges weren't searched for again with spin–orbit coupling, so its gap with that may be too wide. The ground state's two gaps alone don't show whether spin–orbit coupling has inverted the bands.", "r²SCAN+rVV10 can choose the wrong magnetic order, or give one to a crystal that really has none."], "caution": "The crystal's structure or ground state is in some doubt; see the notes after the results.", "structure": {"cell": {"a": 4.088, "b": 14.542, "c": 11.256}, "sites": [["Li", "4c", 0, 0.1839, 0.25], ["Cu", "4c", 0, 0.5283, 0.25], ["Pa", "4a", 0, 0, 0], ["Te", "4c", 0, 0.9155, 0.25], ["Te", "8f", 0, 0.3542, 0.5747]], "relaxed_in": "r²SCAN+rVV10", "starting_structure": "a calculated one from the Open Quantum Materials Database"}, "values": {"sites": {"Li": {"Vzz_1e21_V_per_m2": 0.109, "asymmetry": 0.01, "isotope": "7Li", "quadrupole_coupling_size_MHz": 0.105, "highest_NQR_line_MHz": 0.053}, "Cu": {"Vzz_1e21_V_per_m2": -1.01, "asymmetry": 0.76, "Vzz_axis": "along a", "isotope": "63Cu", "quadrupole_coupling_size_MHz": 5.38, "highest_NQR_line_MHz": 2.94}, "Pa": {"Vzz_1e21_V_per_m2": null}, "Te1": {"Vzz_1e21_V_per_m2": -13.0, "asymmetry": 0.55}, "Te2": {"Vzz_1e21_V_per_m2": 20.0, "asymmetry": 0.28}}}, "ground_state": {"method": "r²SCAN+rVV10", "program": "dft", "energy_above_hull_meV_per_atom": 41, "magnetic_order": "antiferromagnetic"}, "notes_on_the_results": {"notes": ["In 10²¹ V/m², Vzz comes out as +21.9 (asymmetry 0.34) at Pa. That isn't given as a value, since the f shell may be partly filled, and this calculation can't be relied on for which of its orbitals are filled.", "By Löwdin's projections, Cu's d orbitals hold 9.77 electrons, and dxy + dx²−y² − (dxz + dyz)/2 − dz² is −0.03, with z along the axis of Vzz. These counts move charge from anions to cations, so they compare only between sites with like neighbours, and to about 0.03 electron. A positive imbalance makes Vzz more positive, but uneven p orbitals, which aren't counted, often outweigh it.", "The remaining notes are on the crystal's structure and ground state.", "The ground state's moments on protactinium are the spins alone, without the orbital moments that spin–orbit coupling brings. The real moments on protactinium, and their order, may be quite different, or they may vanish.", "In r²SCAN+rVV10, a gap as narrow as this crystal's is often half the real one, or less."]}, "run_times": {"this_property": ["r²SCAN+rVV10 single point with electric field gradients (24 atoms, 144 k-points, spin-polarised): 80 s on 16 vCPUs (Intel Xeon).", "r²SCAN+rVV10 single point (24 atoms, 144 k-points, spin-polarised): 3.3 min on 16 vCPUs (Intel Xeon).", "Together these used 74 vCPU-minutes."]}}